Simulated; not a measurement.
{"formula": "Sr2TiO4", "space_group": "P2_1/c", "property": "dielectric response", "method": {"name": "r²SCAN perturbation theory, at 0 K", "program": "dft", "known_error": "In our tests against measurements, in r²SCAN, electronic permittivities under 5, in transition metals' compounds, were typically 10% off (4 crystals), and static ones under 20 were 4% off (85, mostly measured at room temperature)."}, "notes": ["The indices and the reflectance, at normal incidence, hold well below the gap and above the vibrations, and the polarisability is by Clausius and Mossotti's relation. A single permittivity is a mean over directions, and the single index and the reflectance follow from the mean electronic permittivity. The principal indices are listed lowest first, and the birefringence is their spread.", "Tensors have x along a and y in the plane of a and b, and a Born tensor is that of the atom at its site's listed position, with a row for each direction of the field. An element's sites are numbered in the structure's order.", "The listed frequencies are harmonic, at Γ and transverse, with each degenerate set given once. Stability away from Γ wasn't calculated.", "The remaining notes are on the crystal's structure and ground state.", "In a wide-gap oxide of Ti, V, Nb, Ta, Mo or W, the gap in r²SCAN is typically 0 to 15% below the measured edge of absorption, by our tests."], "structure": {"cell": {"a": 5.956, "b": 7.296, "c": 11.12, "beta": 116.27}, "sites": [["Sr", "4e", 0.0107, 0.0014, 0.2974], ["Sr", "4e", 0.2877, 0.6541, 0.5668], ["Ti", "4e", 0.3548, 0.2176, 0.5832], ["O", "4e", 0.1425, 0.1651, 0.1366], ["O", "4e", 0.2648, 0.5175, 0.0547], ["O", "4e", 0.2839, 0.1667, 0.9249], ["O", "4e", 0.3147, 0.7443, 0.7991]], "relaxed_in": "r²SCAN", "starting_structure": "a guess, made by putting other elements into another crystal's structure, and relaxing or resizing it with learned potentials"}, "values": {"static_permittivity": 12.0, "electronic_permittivity": 3.46, "ionic_permittivity": 8.59, "refractive_index": 1.86, "principal_refractive_indices": [1.831, 1.866, 1.883], "birefringence": 0.052, "reflectance_below_the_gap": 0.09, "electronic_polarisability_Å3_per_formula_unit": 11.7, "static_permittivity_tensor": [[11.9, 0, -0.6], [0, 12.5, 0], [-0.6, 0, 11.7]], "electronic_permittivity_tensor": [[3.47, 0, 0.04], [0, 3.55, 0], [0.04, 0, 3.37]], "born_charges_e": [{"site": "Sr1", "mean": 2.59, "tensor": [[2.63, -0.14, -0.13], [0.1, 2.36, 0.01], [0.11, -0.21, 2.79]]}, {"site": "Sr2", "mean": 2.53, "tensor": [[2.43, 0.08, 0.17], [0.06, 2.9, 0.01], [-0.09, 0.09, 2.25]]}, {"site": "Ti", "mean": 3.26, "tensor": [[3.34, -0.08, 0.14], [-0.02, 3.48, 0.04], [0.16, -0.05, 2.94]]}, {"site": "O1", "mean": -2.1, "tensor": [[-2.73, -0.6, 0.38], [-0.61, -1.98, 0.28], [0.4, 0.21, -1.6]]}, {"site": "O2", "mean": -2.07, "tensor": [[-1.38, 0.31, 0.02], [0.44, -3.37, 0.37], [0.04, 0.23, -1.47]]}, {"site": "O3", "mean": -2.06, "tensor": [[-1.71, 0.17, 0.24], [0.14, -1.89, -0.72], [0.23, -0.62, -2.59]]}, {"site": "O4", "mean": -2.14, "tensor": [[-2.59, 0.17, -0.83], [0.08, -1.5, 0.24], [-0.85, 0.03, -2.33]]}], "infrared_active_frequencies_cm-1": [78, 79, 88, 97, 117, 130, 135, 137, 140, 151, 156, 159, 173, 187, 195, 200, 206, 214, 218, 240, 245, 285, 304, 314, 330, 331, 353, 359, 367, 389, 398, 674, 676, 683, 713, 722, 765, 792, 801], "permittivity_that_each_adds": [0.04, 0.05, 0.34, 0.23, 0.3, 0.0, 0.04, 0.96, 0.31, 0.14, 0.05, 1.16, 0.1, 1.53, 1.07, 0.57, 0.03, 0.15, 0.04, 0.05, 0.0, 0.0, 0.0, 0.04, 0.01, 0.13, 0.01, 0.09, 0.04, 0.09, 0.01, 0.01, 0.33, 0.3, 0.26, 0.01, 0.0, 0.08, 0.01], "other_optical_frequencies_cm-1": [67, 85, 90, 101, 107, 111, 112, 115, 121, 132, 134, 143, 166, 181, 184, 191, 196, 201, 209, 216, 217, 234, 247, 250, 295, 322, 340, 346, 355, 361, 376, 386, 392, 393, 665, 682, 683, 710, 736, 759, 778, 783], "highest_polar_longitudinal_frequency_cm-1": 859}, "measured": ["Measured on Sr2TiO4 (I4/mmm): electronic permittivity 4.5 (powder, infrared reflectivity fit).", "Measured on Sr2TiO4 (I4/mmm): highest zone-centre phonon 578 cm⁻¹ (powder, Raman).", "Measured on Sr2TiO4 (I4/mmm): static permittivity 42 (polycrystal, microwave dielectric measurement).", "Measured on Sr2TiO4 (I4/mmm): static permittivity 37 (ceramic, microwave frequency).", "Measured on Sr2TiO4 (tetragonal Ruddlesden-Popper n=1, I4/mmm): static permittivity 39.41 (ceramic, Hakki-Coleman dielectric resonator)."], "ground_state": {"method": "r²SCAN", "program": "dft", "energy_above_hull_meV_per_atom": 34, "magnetic_order": "none"}, "notes_on_the_results": {"notes": ["Of the 8.59 that the ions add to the mean permittivity, 1.53 comes from the vibration at 187 cm⁻¹ (kinetic energy 45% O, 44% Sr and 11% Ti), 1.16 from that at 159 cm⁻¹ (52% O, 38% Sr and 10% Ti) and 1.07 from that at 195 cm⁻¹ (43% Sr, 43% O and 14% Ti). The lowest vibration that adds 0.1 or more is at 88 cm⁻¹ (74% Sr and 25% O), and adds 0.34. The polar vibrations' mean frequency, weighted by what each adds and taken over inverse squares, is 164 cm⁻¹.", "The lowest optical vibration's kinetic energy is 73% Sr and 18% O, and the highest one's 87% O and 13% Ti.", "The structure's symmetry forbids piezoelectricity.", "The remaining notes are on the crystal's structure and ground state.", "The crystal lies 34 meV per atom above another structure of this formula, a measured one (COD 1517788) in space group I4/mmm."]}, "run_times": {"this_property": ["r²SCAN DFPT Γ-point phonons, permittivity and Born charges with their ground state (28 atoms, 24 k-points, further k-points of its own for the field's response): 80 s on 16 vCPUs (AMD EPYC)."]}}